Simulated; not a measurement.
{"formula": "KTlMn2Cl6", "space_group": "C2/c", "property": "phonon spectrum", "method": {"name": "harmonic phonons by finite displacements in r²SCAN+U+rVV10", "program": "Our DFT code for the forces and phonopy 4.13 for the interpolation, with our own scripts for the force constants and sums", "known_error": "In our tests of r²SCAN, 11 of 136 crystals with a measured structure had an imaginary mode, and in 7 crystals whose lowest mode was at 20i to 73i cm⁻¹, VASP's lay within 9 cm⁻¹ of it."}, "notes": ["The force constants are from frozen waves at 6 distinct wavevectors, on a superlattice that is at least 14 Å across.", "The LO–TO splitting is from Born charges and ε∞ found by perturbation theory in our DFT code with PBEsol+U, on the crystal as relaxed in PBEsol+U, with a U of 3.9 eV on Mn, so the longitudinal modes and the highest frequency are less sure than the rest.", "The optical frequencies at Γ are without the shift of the longitudinal modes.", "The zone's boundary is listed only where a wave doubles the cell.", "The dispersion's lines are in the reciprocal axes of the conventional cell, and run from Γ up to the wave that doubles the primitive cell. A point with * is interpolated, which is least sure for the lowest branches, and can make a real mode imaginary. At ζ = 0 the longitudinal modes have their shift for that direction.", "A negative frequency is an imaginary one.", "Wavevectors q are in the reciprocal axes of the conventional cell.", "The vibrations are calculated without spin–orbit coupling, which can shift them with such heavy atoms.", "The remaining notes are on the crystal's structure and ground state.", "In our tests on five chlorides and bromides, the gap in r²SCAN with a U was up to 1.5 eV too narrow.", "With spin–orbit coupling a gap in r²SCAN+U+rVV10 is usually too narrow, so it needn't be nearer the real one than the gap without.", "r²SCAN+U+rVV10 can choose the wrong magnetic order, or give one to a crystal that really has none."], "caution": "Some of these results are doubtful; see the notes after them.", "values": {"has_imaginary_modes": true, "most_imaginary_frequency_cm-1": -13, "most_imaginary_at": "Γ", "highest_frequency_cm-1": 345, "optical_frequencies_at_gamma_cm-1": [-13, 26, 29, 29, 33, 33, 37, 41, 44, 49, 50, 52, 59, 65, 69, 70, 74, 77, 80, 84, 91, 95, 96, 97, 98, 99, 109, 110, 113, 120, 120, 123, 128, 138, 142, 155, 164, 166, 175, 183, 191, 191, 194, 209, 211, 243, 243, 263, 266, 286, 286, 302, 303, 313, 316, 317, 319], "highest_longitudinal_frequency_at_gamma_cm-1": 345, "frequencies_at_zone_boundary_cm-1": {"q = (0, 0, 1/2)": [5, 5, 24, 24, 28, 28, 33, 33, 41, 41, 45, 45, 54, 54, 60, 60, 69, 69, 74, 74, 76, 76, 82, 82, 93, 93, 96, 96, 112, 112, 113, 113, 120, 120, 132, 132, 135, 135, 159, 159, 171, 171, 191, 191, 197, 197, 202, 202, 257, 257, 265, 265, 294, 294, 296, 296, 314, 314, 322, 322], "q = (1/2, 1/2, 0)": [11, 17, 22, 26, 28, 31, 33, 34, 35, 40, 44, 48, 51, 54, 60, 61, 68, 68, 72, 78, 78, 79, 85, 88, 89, 92, 97, 99, 103, 106, 110, 110, 114, 117, 127, 133, 142, 144, 159, 161, 167, 174, 181, 189, 194, 196, 209, 210, 243, 244, 265, 267, 289, 289, 303, 308, 315, 315, 319, 332], "q = (1, 0, 0)": [12, 23, 25, 27, 34, 35, 36, 37, 39, 41, 45, 50, 52, 62, 62, 65, 66, 68, 74, 79, 81, 84, 84, 86, 87, 91, 93, 98, 100, 107, 110, 111, 117, 118, 121, 123, 144, 146, 155, 161, 169, 174, 182, 184, 191, 203, 208, 211, 243, 244, 263, 268, 289, 294, 299, 310, 311, 313, 315, 343], "q = (1/2, 1/2, 1/2)": [14, 22, 28, 29, 31, 32, 35, 37, 38, 45, 46, 50, 54, 55, 58, 62, 67, 70, 70, 73, 75, 76, 80, 82, 89, 90, 98, 100, 107, 109, 111, 115, 123, 124, 127, 130, 133, 137, 155, 163, 166, 173, 183, 190, 196, 199, 200, 209, 258, 260, 261, 264, 293, 297, 298, 298, 312, 314, 321, 324], "q = (1, 0, 1/2)": [25, 25, 30, 30, 31, 31, 37, 37, 41, 41, 53, 53, 58, 58, 64, 64, 69, 69, 70, 70, 76, 76, 80, 80, 85, 85, 100, 100, 106, 106, 113, 113, 125, 125, 127, 127, 135, 135, 155, 155, 171, 171, 183, 183, 194, 194, 210, 210, 258, 258, 263, 263, 293, 293, 299, 299, 314, 314, 323, 323]}, "dispersion_cm-1": {"(ζ, 0, 0)": {"ζ = 0": [-13, 0, 0, 0, 26, 29, 32, 33, 33, 37, 41, 45, 49, 50, 53, 65, 65, 69, 70, 77, 80, 80, 84, 93, 95, 96, 97, 98, 102, 109, 110, 113, 119, 120, 128, 128, 138, 142, 155, 164, 167, 175, 184, 191, 194, 194, 209, 211, 243, 244, 263, 266, 286, 286, 302, 308, 313, 317, 319, 343], "ζ = 1/2*": [-7, 17, 20, 26, 27, 31, 32, 34, 38, 41, 42, 49, 50, 55, 57, 64, 68, 68, 71, 75, 80, 82, 86, 86, 88, 95, 97, 99, 104, 106, 109, 114, 118, 119, 126, 127, 142, 143, 159, 161, 165, 175, 180, 189, 194, 199, 208, 211, 243, 244, 263, 267, 287, 289, 300, 309, 313, 315, 317, 343], "ζ = 1": [12, 23, 25, 27, 34, 35, 36, 37, 39, 41, 45, 50, 52, 62, 62, 65, 66, 68, 74, 79, 81, 84, 84, 86, 87, 91, 93, 98, 100, 107, 110, 111, 117, 118, 121, 123, 144, 146, 155, 161, 169, 174, 182, 184, 191, 203, 208, 211, 243, 244, 263, 268, 289, 294, 299, 310, 311, 313, 315, 343]}, "(0, ζ, 0)": {"ζ = 0": [-13, 0, 0, 0, 26, 29, 29, 33, 33, 39, 41, 44, 50, 52, 52, 59, 65, 69, 70, 74, 77, 82, 87, 91, 96, 96, 97, 98, 99, 109, 110, 113, 120, 123, 127, 128, 139, 142, 164, 166, 169, 175, 183, 191, 191, 194, 209, 211, 243, 243, 266, 267, 286, 302, 303, 303, 313, 316, 317, 325], "ζ = 1/12*": [-13, 3, 4, 6, 27, 29, 30, 33, 33, 39, 41, 44, 49, 52, 53, 59, 65, 69, 70, 74, 77, 82, 87, 91, 95, 96, 96, 98, 100, 109, 110, 113, 121, 123, 127, 128, 139, 142, 164, 166, 169, 175, 183, 191, 191, 194, 209, 211, 243, 243, 266, 267, 286, 301, 303, 303, 313, 316, 317, 325], "ζ = 1/2*": [11, 17, 23, 25, 29, 30, 33, 34, 34, 39, 44, 48, 54, 56, 58, 63, 67, 69, 72, 74, 79, 82, 84, 89, 89, 90, 92, 102, 104, 109, 109, 112, 117, 120, 124, 125, 141, 146, 159, 164, 169, 174, 183, 186, 191, 199, 210, 210, 243, 244, 265, 268, 287, 296, 302, 308, 313, 314, 316, 333], "ζ = 1": [12, 23, 25, 27, 34, 35, 36, 37, 39, 41, 45, 50, 52, 62, 62, 65, 66, 68, 74, 79, 81, 84, 84, 86, 87, 91, 93, 98, 100, 107, 110, 111, 117, 118, 121, 123, 144, 146, 155, 161, 169, 174, 182, 184, 191, 203, 208, 211, 243, 244, 263, 268, 289, 294, 299, 310, 311, 313, 315, 343]}, "(0, 0, ζ)": {"ζ = 0": [-13, 0, 0, 0, 26, 29, 29, 33, 33, 37, 41, 44, 49, 50, 52, 63, 65, 69, 70, 74, 77, 80, 84, 95, 96, 97, 97, 98, 109, 110, 113, 116, 119, 120, 124, 128, 138, 142, 155, 164, 168, 175, 184, 191, 194, 200, 209, 211, 243, 263, 263, 266, 286, 286, 302, 305, 313, 317, 319, 327], "ζ = 1/4*": [10, 13, 22, 24, 28, 30, 31, 32, 35, 37, 44, 46, 52, 53, 53, 59, 61, 66, 70, 76, 78, 78, 86, 89, 93, 93, 96, 100, 109, 110, 116, 116, 120, 121, 128, 130, 134, 140, 156, 162, 171, 173, 184, 191, 195, 201, 205, 207, 248, 263, 264, 265, 288, 289, 300, 303, 313, 316, 320, 326], "ζ = 1/2": [5, 5, 24, 24, 28, 28, 33, 33, 41, 41, 45, 45, 54, 54, 60, 60, 69, 69, 74, 74, 76, 76, 82, 82, 93, 93, 96, 96, 112, 112, 113, 113, 120, 120, 132, 132, 135, 135, 159, 159, 171, 171, 191, 191, 197, 197, 202, 202, 257, 257, 265, 265, 294, 294, 296, 296, 314, 314, 322, 322]}}, "density_of_states": {"bin_width_cm-1": 20, "percent_of_modes": [2, 13, 10, 11, 10, 9, 7, 3, 5, 6, 4, 0, 3, 3, 5, 7, 2, 0], "percent_imaginary": 0.1}, "mean_frequency_cm-1": null, "zero_point_energy_meV_per_atom": null, "vibrational_entropy_J_per_K_mol_atoms": null, "isochoric_heat_capacity_J_per_K_mol_atoms": null}, "structure": {"cell": {"a": 14.306, "b": 11.236, "c": 7.475, "beta": 104.71}, "sites": [["K", "4e", 0, 0.1043, 0.25], ["Tl", "4e", 0, 0.6788, 0.25], ["Mn", "8f", 0.2211, 0.4062, 0.2292], ["Cl", "8f", 0.1119, 0.1063, 0.6477], ["Cl", "8f", 0.153, 0.2253, 0.1102], ["Cl", "8f", 0.1507, 0.4503, 0.4894]], "relaxed_in": "r²SCAN+U+rVV10 (U = 1.7 eV on Mn)", "starting_structure": "a calculated one from the Alexandria database"}, "ground_state": {"method": "r²SCAN+U+rVV10", "program": "our DFT code", "energy_above_hull_meV_per_atom": 90, "magnetic_order": "antiferromagnetic"}, "notes_on_the_results": {"notes": ["There are imaginary modes at 1 of the 6 wavevectors that were calculated. The lowest calculated mode is 13i cm⁻¹ at Γ. It has 53% of its kinetic energy on Cl and 40% on Mn. Cl moves furthest. So the crystal would probably distort at 0 K, unless zero-point motion prevents it. Heat can make such a structure stable, which harmonic phonons can't show.", "The sums over the modes don't count as values, since they need every mode to be real. With every imaginary mode, which is 0.1% of all, taken as a real one of the same size, the sums over the zone give a mean frequency of 136 cm⁻¹, a zero-point energy of 25.2 meV per atom, and at 298 K an entropy of 43.2 and a heat capacity of 23.7 J/(K·mol of atoms). The lowest gap in the spectrum runs from 211 to 243 cm⁻¹.", "The forces are those of its calculated antiferromagnetic order at 0 K.", "The remaining notes are on the crystal's structure and ground state.", "The crystal's relaxation moved far from the starting structure."]}, "run_times": {"this_property": ["Our DFT code, r²SCAN+U+rVV10 single point, 139 runs (spin-polarised): from 12 s (20 atoms, 24 k-points) to 99 s (40 atoms, 12 k-points) on 16 vCPUs, summing to 1.9 h.", "Our DFT code, PBEsol+U single point (20 atoms, 18 k-points, spin-polarised): 36 s on 4 vCPUs (Intel Xeon).", "Our DFT code, PBEsol+U relaxation, 3 runs (20 atoms, spin-polarised): from 17 s (18 k-points, 2 steps) to 60 s (75 k-points, 2 steps) on 16 vCPUs (Intel Xeon), summing to 2.0 min.", "Our DFT code, PBEsol+U single point with band energies, 3 runs (20 atoms, 75 k-points, spin-polarised): from 49 s (bands at 31 k-points) to 73 s (bands at 30 k-points) on 16 vCPUs (Intel Xeon), summing to 2.9 min.", "Our DFT code, PBEsol+U DFPT permittivity and Born charges with their ground state (20 atoms, 18 k-points, further k-points of its own for the field's response, spin-polarised): 72 s on 16 vCPUs (Intel Xeon).", "phonopy, phonon spectrum and thermal properties from given force constants (20 atoms): 11 s on 4 vCPUs (Intel Xeon).", "phonopy, phonon density of states from given force constants (20 atoms): 4 s on 4 vCPUs (Intel Xeon).", "phonopy, phonon dispersion from given force constants (20 atoms): 2 s on 4 vCPUs (AMD EPYC).", "Together these used 33 vCPU-hours."]}}